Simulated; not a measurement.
{"material": "amorphous Y₂O₃", "defect": "holes trapped by the film itself, singly and as a closed-shell pair", "method": "These results are calculated by density functional theory, in the hybrid HSE06 unless a key names another functional. The film is modelled by 6 periodic cells, with no surface, which were chosen from 12 for a low energy and a wide gap. First the learned potential PET-MAD-S 1.6 quenched them from the melt at about 600 K/ps, with springs to keep hot anions from pairing. r²SCAN then aged each by keeping whichever of over 100 local disturbances lowered it, and r²SCAN+rVV10 relaxed it to zero stress. Plain r²SCAN then relaxed its atoms once more. Each site is one cell, with the deepest trap that was found in it at each charge. A pair can lie elsewhere than a single carrier, or switch several bonds, so U needn't be one trap's. Our plane-wave PAW DFT code relaxed each charge at fixed volume and spin, first in r²SCAN (500 eV) from distorted starts and from the neighbouring charges' structures, and then in HSE06 (450 eV) from the best of those, at the k-point (¼, ¼, ¼), with Γ too for the band edges. Spin–orbit coupling and zero-point motion are left out. Charged cells have Kumagai and Oba's correction, and vertical levels that of Gake et al., both in our own code, with the film's dielectric constants from perturbation theory in r²SCAN, at Γ in one to three of its cells.", "known_error": "In our tests, mostly on vacancies, H and main-group guests in oxides and nitrides, a site's thermodynamic level in HSE06 moved by 0.05 eV in VASP at the same structures (root mean square), by 0.2 in a cell four times as large, and by 0.2 with 60% more starts, which moved a mean of six sites by 0.1. Most hardly moved, and a few by 1 eV or more. Those starts moved HSE06's vertical levels by 0.4 eV, and formation energies in both HSE06 and r²SCAN by 0.2, apart from two sites in Si₃N₄. Where we compared them, HSE06's gaps of such cells lay from about 1.5 eV under measured ones (SiO₂ and AlN) to about 1 over (Nb₂O₅), so whether a level near an edge is in a real film's gap isn't settled.", "check_against_measurements": "In HSE06, eleven vertical levels in amorphous oxides were 0.9 eV from measured absorption, photoemission and detrapping energies (root mean square), which misses our bar of 0.6, though an absorption also has the attraction that these leave out. The error in a change was 1.2 eV, against 2.1 for predicting none. HSE06's thermodynamic levels in two silicate glasses failed against redox potentials in melts: under 80% of pairs were in order, and changes were worse than predicting none. A melt compensates each charge and these cells don't, and the errors follow the defect's charge, by about 1 eV for each unit.", "definitions": "A level is the Fermi level at which two relaxed charges are equal in energy, whatever barrier lies between them. A vertical level keeps the atoms of its first charge, and has no attraction between electron and hole. Each method's edges are its own highest filled and lowest empty levels of the same cell with nothing added. They can be tail states, and they and the film's own traps can lie on the miscoordinated atoms that a fast quench leaves. U is the level at which a charge gains an electron less that at which it loses one. A carrier counts as spread if under about half of it lies in a sphere of 15 atoms' volume. So small a cell can't hold a shallow, hydrogen-like state. A state with no unpaired electron is spin-restricted. Each method has its own state of each charge, which is the lowest that it found, except that one with a spread carrier has to be 0.7 eV lower to count. Charges that weren't tried can be lower, as the film itself can trap further carriers. A bond is any contact within 0.45 Å of the covalent radii's sum that no third atom bridges at over 80°. An atom's spin or share is that in its Voronoi cell.", "charges_tried": ["+2", "+1", "0"], "site": "6 of 6", "the_host_cells_atoms_by_number_of_bonds_in_r2scan": {"O": {"3": 6, "4": 49, "5": 8}, "Y": {"5": 8, "6": 24, "7": 10}}, "structure_before_relaxing_made_from_the_r2scan_host": {"lattice_angstrom": [[11.605, -0.215, 0.183], [-0.215, 11.305, 0.391], [0.176, 0.379, 11.772]], "positions_angstrom": {"O1": [-0.41, 0.93, 12.12], "O2": [6.47, 3.55, 2.12], "O3": [4.42, 1.13, 8.62], "O4": [11.68, 0.71, 3.46], "O5": [8.88, 2.9, -0.3], "O6": [1.23, 11.81, 10.19], "O7": [3.0, 3.74, 3.3], "O8": [2.15, 9.4, 5.01], "O9": [9.16, 2.16, 5.66], "O10": [8.47, 10.74, 4.76], "O11": [7.64, 7.24, 1.96], "O12": [4.98, 7.55, 0.39], "O13": [8.04, 4.28, 8.83], "O14": [4.86, 3.92, 7.53], "O15": [8.66, 6.51, 5.47], "O16": [3.49, 5.86, 12.77], "O17": [0.85, 2.41, 6.83], "O18": [4.83, 4.09, 11.11], "O19": [11.3, 9.47, 8.98], "O20": [5.01, 6.1, 3.46], "O21": [5.11, 1.3, 1.24], "O22": [7.23, 9.46, 10.69], "O23": [4.6, -0.33, 10.94], "O24": [2.34, 4.78, 6.67], "O25": [6.36, 1.34, 4.34], "O26": [8.98, 1.95, 2.37], "O27": [11.36, -3.45, 5.2], "O28": [9.47, 0.13, 8.79], "O29": [1.27, 5.85, 9.19], "O30": [10.18, 9.02, 3.08], "O31": [7.47, 10.83, 1.96], "O32": [4.38, 6.94, 6.11], "O33": [2.37, 1.24, 0.44], "O34": [9.74, 6.92, 9.36], "O35": [5.02, 9.41, 8.68], "O36": [10.98, -0.19, 6.25], "O37": [11.0, 2.53, 9.35], "O38": [3.23, 0.76, 3.18], "O39": [2.44, 7.26, 3.02], "O40": [6.64, 6.77, 8.23], "O41": [6.85, 1.7, 10.5], "O42": [1.17, 6.44, 0.11], "O43": [11.4, 6.46, 3.01], "O44": [8.24, 9.14, 7.31], "O45": [4.02, 2.17, 5.59], "O46": [4.13, 6.34, 9.62], "O47": [10.5, 8.8, 11.59], "O48": [11.62, 3.65, 3.72], "O49": [10.12, 5.8, 12.34], "O50": [1.66, 9.56, 1.69], "O51": [8.98, 4.79, 3.36], "O52": [2.45, 3.23, 9.67], "O53": [2.2, -0.04, 7.03], "O54": [4.93, 9.97, 5.59], "O55": [4.92, 9.47, 2.63], "O56": [7.24, 1.13, 7.72], "O57": [1.97, 8.42, 8.15], "O58": [10.48, 4.89, 6.88], "O59": [6.31, 4.12, 5.04], "O60": [6.84, 8.33, 4.67], "O61": [0.95, 3.95, 12.55], "O62": [1.82, 8.77, -0.97], "O63": [6.85, 6.02, 11.0], "Y64": [6.01, 2.39, 6.48], "Y65": [12.11, 10.28, 11.99], "Y66": [0.63, 9.45, 6.77], "Y67": [9.24, 9.2, 9.6], "Y68": [9.89, -0.1, 2.38], "Y69": [11.25, 1.9, 5.21], "Y70": [2.97, 6.59, 7.81], "Y71": [7.95, 2.93, 3.99], "Y72": [4.27, 2.02, 10.8], "Y73": [4.12, 8.07, 4.18], "Y74": [10.21, 3.65, 1.7], "Y75": [6.04, 11.23, 9.72], "Y76": [6.54, 8.94, 1.12], "Y77": [1.57, 5.32, 2.31], "Y78": [12.02, 4.1, 8.07], "Y79": [7.13, 6.16, 3.88], "Y80": [2.92, 10.37, 9.27], "Y81": [4.12, 4.8, 5.22], "Y82": [8.73, 6.05, 7.61], "Y83": [3.48, 10.9, 1.71], "Y84": [4.79, 2.4, 3.14], "Y85": [0.05, 0.7, 8.11], "Y86": [0.46, 7.74, 9.99], "Y87": [3.21, 11.25, 5.59], "Y88": [0.73, 8.62, 3.51], "Y89": [3.0, 2.51, 7.56], "Y90": [2.8, 7.74, 0.74], "Y91": [7.24, 1.73, 0.84], "Y92": [6.44, 10.56, 4.01], "Y93": [8.85, 5.36, 10.76], "Y94": [1.61, 2.08, 2.36], "Y95": [0.57, 1.98, -0.86], "Y96": [9.12, 8.68, 5.16], "Y97": [5.59, 5.66, 12.82], "Y98": [9.82, 7.26, 1.63], "Y99": [5.84, 4.81, 9.26], "Y100": [2.65, 5.15, 10.88], "Y101": [10.55, 5.49, 4.78], "Y102": [6.04, 8.44, 6.84], "Y103": [8.75, 2.23, 9.43], "Y104": [8.59, 11.41, 6.92], "Y105": [5.78, 7.83, 10.08]}}, "gap_in_hse06_ev": 5.1, "gap_in_r2scan_ev": 4.08, "levels": [{"charges": "+2/+1", "above_valence_edge_in_hse06_ev": 1.8, "below_conduction_edge_in_hse06_ev": 3.3, "above_valence_edge_in_r2scan_ev": 0.81}, {"charges": "+1/0", "above_valence_edge_in_hse06_ev": 0.99, "below_conduction_edge_in_hse06_ev": 4.11, "above_valence_edge_in_r2scan_ev": 0.27}, {"charges": "+2/0", "above_valence_edge_in_hse06_ev": 1.4, "below_conduction_edge_in_hse06_ev": 3.71, "above_valence_edge_in_r2scan_ev": 0.54}], "vertical_levels": [{"from_charge": "+1", "to_charge": "0", "above_valence_edge_in_hse06_ev": 2.81, "below_conduction_edge_in_hse06_ev": 2.29}], "u_by_charge_in_hse06_ev": {"+1": -0.81}, "states_in_hse06": [{"charge": "+2", "unpaired_electrons": 0, "carriers": "bound", "lowest_of_the_charges_tried_at_fermi_levels": "below 1.40 eV", "correction_included_in_hse06_ev": 0.33, "new_bonds_between_anions": ["O7–O16 at 1.47 Å"], "trapped_pairs": [{"what": "two holes, in a new bond", "mainly_on": [{"atom": "O7", "bonds": "O at 1.47, Y at 2.38, Y at 2.38, Y at 2.43 Å"}, {"atom": "O16", "bonds": "O at 1.47, Y at 2.27, Y at 2.32, Y at 2.43, Y at 2.62 Å"}]}], "other_minima": [{"uncorrected_energy_over_this_in_hse06_ev": 0.56, "unpaired_electrons": 0}], "unpaired_electrons_tried_in_either_method": [0], "starts": {"HSE06": 2, "r²SCAN": 11}, "largest_force_ev_per_angstrom": 0.026, "relaxed_positions_of_atoms_that_moved_over_0.15_angstrom": {"O3": [4.3, 0.99, 8.81], "O6": [1.13, 11.64, 10.24], "O7": [3.03, 3.85, 3.69], "O12": [5.06, 7.43, 0.45], "O14": [4.98, 3.79, 7.56], "O16": [3.51, 4.15, 14.03], "O18": [4.66, 4.09, 11.18], "O19": [11.17, 9.42, 8.84], "O23": [4.48, -0.6, 11.09], "O24": [2.46, 4.78, 6.81], "O42": [2.8, 5.88, 0.7], "O45": [4.16, 2.06, 5.65], "O49": [10.28, 5.86, 12.19], "O62": [1.65, 8.47, -0.86], "O63": [6.77, 5.88, 11.07], "Y64": [6.17, 2.36, 6.42], "Y77": [1.68, 5.39, 2.49], "Y80": [2.81, 10.28, 9.37], "Y81": [4.33, 4.87, 5.47], "Y86": [0.24, 7.81, 9.73], "Y90": [3.01, 8.03, 0.81], "Y97": [5.35, 5.55, 12.82], "Y100": [2.63, 5.02, 10.76]}}, {"charge": "+1", "unpaired_electrons": 1, "carriers": "bound", "correction_included_in_hse06_ev": 0.09, "atoms_with_most_spin": [{"atom": "O42", "spin": 0.68, "bonds": "Y at 2.25, Y at 2.34, Y at 2.37, Y at 2.75 Å"}, {"atom": "O16", "spin": 0.3, "bonds": "Y at 2.19, Y at 2.20, Y at 2.21, Y at 2.31 Å"}], "other_minima": [{"uncorrected_energy_over_this_in_hse06_ev": 0.11, "unpaired_electrons": 1}, {"uncorrected_energy_over_this_in_hse06_ev": 0.6, "unpaired_electrons": 1}], "unpaired_electrons_tried_in_either_method": [1], "starts": {"HSE06": 6, "r²SCAN": 8}, "largest_force_ev_per_angstrom": 0.007, "relaxed_positions_of_atoms_that_moved_over_0.15_angstrom": {"O16": [3.38, 5.93, 12.69], "O42": [1.31, 6.3, 0.3], "Y86": [0.4, 7.81, 9.82]}}, {"charge": "0", "unpaired_electrons": 0, "lowest_of_the_charges_tried_at_fermi_levels": "above 1.40 eV", "unpaired_electrons_tried_in_either_method": [0], "starts": {"HSE06": 2, "r²SCAN": 4}, "largest_force_ev_per_angstrom": 0.007}]}